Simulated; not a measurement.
{"formula": "MgMoO4", "space_group": "C2/m", "property": "elastic stiffness", "method": {"name": "r²SCAN, from the stresses under strains of about 1% with the atoms relaxed, at 0 K", "program": "dft", "known_error": "In our tests of r²SCAN on semiconductors and insulators without moments, the bulk modulus was typically 6% from the measured one (167 crystals), and the shear modulus 4%, mostly too high (57)."}, "notes": ["The constants are the independent ones, in Voigt's notation, with x along a and y in the plane of a and b.", "The first three moduli are a polycrystal's, as Hill's means of Reuss's and Voigt's bounds, and they give the sound speeds and the Debye temperature. The hydrostatic bulk modulus is a single crystal's, in the limit of zero pressure. The minimum conductivity is Cahill's estimate of what vibrations alone would carry in the same solid fully disordered, at high temperature, and isn't the crystal's.", "An elastically stable crystal can still have unstable vibrations.", "The remaining notes are on the crystal's structure and ground state.", "In a wide-gap oxide of Ti, V, Nb, Ta, Mo or W, the gap in r²SCAN is typically 0 to 15% below the measured edge of absorption, by our tests."], "caution": "Some of these results are doubtful; see the notes after them.", "structure": {"cell": {"a": 10.289, "b": 9.277, "c": 7.041, "beta": 107.12}, "sites": [["Mg", "4g", 0, 0.1792, 0], ["Mg", "4i", 0.2009, 0, 0.3578], ["Mo", "4h", 0, 0.2497, 0.5], ["Mo", "4i", 0.2698, 0, 0.905], ["O", "4i", 0.1407, 0, 0.0392], ["O", "4i", 0.1996, 0, 0.6453], ["O", "8j", 0.0417, 0.1527, 0.3037], ["O", "8j", 0.1343, 0.3441, 0.0282], ["O", "8j", 0.1419, 0.3555, 0.6084]], "relaxed_in": "r²SCAN", "starting_structure": "a measured one from the Crystallography Open Database"}, "values": {"bulk_modulus_GPa": 93.6, "shear_modulus_GPa": 34.3, "young_modulus_GPa": 91.6, "poisson_ratio": 0.34, "elastically_stable": true, "elastic_constants_GPa": {"C11": 157, "C12": 72.4, "C13": 63.9, "C22": 138, "C23": 55.3, "C33": 186, "C44": 16.1, "C55": 33.7, "C66": 51.3, "C15": -13.1, "C25": -6.3, "C35": -17.0, "C46": -11.4}, "density_g_per_cm3": 3.81, "hydrostatic_bulk_modulus_GPa": 91.1, "bulk_modulus_bounds_GPa": [91.1, 96.1], "shear_modulus_bounds_GPa": [29.0, 39.5], "universal_anisotropy_index": 1.9, "bulk_over_shear_modulus": 2.73, "young_moduli_along_x_y_z_GPa": [110, 100, 150], "linear_compressibilities_along_x_y_z_per_TPa": [3.33, 4.37, 3.27], "longitudinal_sound_speed_km_per_s": 6.05, "transverse_sound_speed_km_per_s": 3.0, "mean_sound_speed_km_per_s": 3.37, "debye_temperature_K": 422, "minimum_lattice_thermal_conductivity_W_per_m_K": 1.2}, "ground_state": {"method": "r²SCAN", "program": "dft", "energy_above_hull_meV_per_atom": 0, "magnetic_order": "none"}, "notes_on_the_results": {"notes": ["The crystal is so anisotropic that its polycrystal's shear modulus, and what follows from that, is only a rough guide."]}, "run_times": {"this_property": ["r²SCAN relaxation in a fixed cell for the elastic constants, 9 runs (24 atoms, 60 k-points): from 8 s (1 step) to 77 s (8 steps) on 16 vCPUs, summing to 5.3 min."]}}